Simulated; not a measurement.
{"formula": "Ti3Ni4Sb4", "space_group": "I-42m", "property": "Seebeck coefficient against doping and temperature", "of": {"carriers": "holes"}, "method": {"name": "Boltzmann equation at a constant relaxation time, on r²SCAN's bands with spin–orbit coupling", "program": "The DFT code and BoltzTraP2 26.3.1", "known_error": "In our tests on 18 doped crystals with gaps under 1 eV in r²SCAN, it missed 76 measured coefficients by 24 μV/K in the median, and nine in ten by under 100."}, "notes": ["BoltzTraP2 interpolated the bands from 179 k-points that symmetry leaves distinct, and misses further points near the edges by about 2 meV.", "In an intermetallic compound of a transition metal, HSE06 can make the gap far too wide.", "Each mass is that of one parabolic band with as many holes and the same conductivity or Seebeck coefficient. Those are of the holes alone, and count the undoped crystal's own among them.", "The values without an axis are for grains of all orientations side by side.", "While one sign of carrier conducts, the coefficient depends on how the relaxation time changes with energy, and not on its length. The second set of values has scattering in proportion to the density of states, which in doped crystals missed measurements by more, nearly always falling short, and sometimes had the wrong sign.", "Doping only moves the Fermi level in the static crystal's bands, which is crude at 10²¹ per cm³. Phonon drag and polarons are left out, and whether the crystal can be so doped or so heated isn't calculated."], "caution": "Some of these results are doubtful; see the notes after them.", "values": {"net_doping_per_cm3": [1e+18, 1e+19, 1e+20, 1e+21], "seebeck_coefficient_microvolt_per_K": {"300 K": [612, 415, 227, 108], "600 K": [559, 542, 350, 176], "900 K": [-41, 221, 396, 216]}, "seebeck_coefficient_with_scattering_by_density_of_states_microvolt_per_K": {"300 K": [549, 351, 153, 11], "600 K": [396, 443, 251, 80], "900 K": [-181, 42, 304, 138]}, "seebeck_coefficient_by_axis_microvolt_per_K": {"a": {"300 K": [602, 405, 215, 93], "600 K": [615, 526, 332, 161], "900 K": [58, 294, 385, 204]}, "c": {"300 K": [859, 659, 442, 180], "600 K": [320, 637, 445, 235], "900 K": [-223, 38, 436, 255]}}, "conductivity_over_relaxation_time_1e18_per_ohm_m_s": {"300 K": [0.027, 0.27, 2.6, 19], "600 K": [0.023, 0.19, 1.8, 15], "900 K": [0.25, 0.28, 1.4, 12]}, "conductivity_over_relaxation_time_by_axis_1e18_per_ohm_m_s": {"a": {"300 K": [0.039, 0.39, 3.7, 24], "600 K": [0.028, 0.24, 2.3, 18], "900 K": [0.25, 0.3, 1.6, 14]}, "c": {"300 K": [0.0031, 0.032, 0.4, 9.9], "600 K": [0.013, 0.083, 0.84, 9.7], "900 K": [0.27, 0.24, 0.89, 8.9]}}, "undoped_seebeck_coefficient_microvolt_per_K": {"600 K": -25, "900 K": -73}, "undoped_seebeck_coefficient_with_scattering_by_density_of_states_microvolt_per_K": {"600 K": -204, "900 K": -202}, "undoped_seebeck_coefficient_by_axis_microvolt_per_K": {"a": {"600 K": 193, "900 K": 25}, "c": {"600 K": -425, "900 K": -247}}, "undoped_conductivity_over_relaxation_time_1e18_per_ohm_m_s": {"600 K": 0.014, "900 K": 0.26}, "undoped_conductivity_over_relaxation_time_by_axis_1e18_per_ohm_m_s": {"a": {"600 K": 0.014, "900 K": 0.24}, "c": {"600 K": 0.015, "900 K": 0.28}}, "undoped_carriers_of_each_sign_per_cm3": {"600 K": 3.6e+17, "900 K": 7.8e+18}, "fermi_level_below_the_valence_band_top_eV": {"300 K": [-0.12, -0.06, 0.0, 0.1], "600 K": [-0.31, -0.2, -0.08, 0.06], "900 K": [-0.38, -0.34, -0.19, 0.01]}, "conductivity_mass_in_electron_masses": {"300 K": [1.0, 1.0, 1.1, 1.5], "600 K": [1.5, 1.5, 1.6, 1.8], "900 K": [2.1, 2.1, 2.1, 2.3]}, "seebeck_mass_in_electron_masses": {"300 K": [2.5, 2.5, 2.6, 3.9], "600 K": [3.4, 3.5, 3.5, 3.9], "900 K": [3.6, 3.6, 3.6, 3.7]}, "highest_power_factor_over_relaxation_time_1e10_W_per_m_K2_s": {"300 K": 22, "600 K": 48, "900 K": 58}, "doping_at_that_power_factor_per_cm3": {"300 K": 1e+21, "600 K": 1e+21, "900 K": 1e+21}, "seebeck_coefficient_at_that_power_factor_microvolt_per_K": {"300 K": 108, "600 K": 176, "900 K": 216}, "gap_of_these_bands_eV": 0.7}, "structure": {"cell": {"a": 5.878, "c": 11.621}, "sites": [["Ti", "2a", 0, 0, 0], ["Ti", "4d", 0, 0.5, 0.25], ["Ni", "8i", 0.236, 0.236, 0.1295], ["Sb", "4c", 0, 0.5, 0], ["Sb", "4e", 0, 0, 0.2641]], "relaxed_in": "r²SCAN", "starting_structure": "a calculated one from the Open Quantum Materials Database"}, "ground_state": {"method": "r²SCAN", "program": "dft", "energy_above_hull_meV_per_atom": 0, "magnetic_order": "none"}, "notes_on_the_results": {"notes": ["The undoped crystal's own electrons and holes change the coefficient by 10 μV/K or more up to 10¹⁸ per cm³ at 600 K and up to 10²⁰ at 900 K, and the second set's often at heavier doping and lower temperature too. Those values, of which some even have their sign reversed, hang on the gap, and on giving electrons and holes the same relaxation time. HSE06 gives these bands a gap of 0.81 eV.", "The bands have a gap of 0.70 eV, against a gap of 0.72 eV without spin–orbit coupling.", "Within 0.3 eV of their top, the valence bands have maxima at the zone-boundary point k = (0.5, 0.5, 0) (one valley), at Γ (one valley, shared by 2 bands, 0.07 eV lower), at Γ (one valley, 0.13 eV lower) and at the zone-boundary point k = (0.5, 0.5, 0) (2 valleys, 0.18 eV lower). Here k is in the reciprocal axes of the conventional cell. Valleys with a barrier of under 15 meV between them count as one.", "The undoped values hang on the gap, and the coefficient above all on the assumption that electrons and holes have the same relaxation time. At 300 K the gap is too wide for the sums to give them.", "The highest power factor is sought among the dopings of 10¹⁷ to 10²¹ per cm³ that give the coefficient the carriers' own sign, and leave the Fermi level within 0.5 eV of the gap. At 300, 600 and 900 K it is still rising at one of those limits.", "The remaining notes are on the crystal's structure and ground state.", "Without spin–orbit coupling, a narrow gap in r²SCAN of a compound of Sb, Te, Hg or Tl can be too wide as well as too narrow."]}, "run_times": {"this_property": ["r²SCAN+SOC single point with band energies, 3 runs (11 atoms, 5×5×5 k-mesh): from 24 s (bands at 27 k-points) to 62 s (bands at 129 k-points) on 16 vCPUs (AMD EPYC), summing to 2.0 min.", "BoltzTraP2, band interpolation and Boltzmann transport (11 atoms, 34 bands, 179 irreducible k-points): 15 s on 4 vCPUs (Intel Xeon).", "BoltzTraP2, band interpolation and search for valleys (11 atoms, 34 bands, 179 irreducible k-points): 3 s on 4 vCPUs (Intel Xeon).", "Together these used 33 vCPU-minutes."]}}